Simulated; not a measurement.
{"material": "amorphous SiO₂/largely crystalline HfO₂ with an oxide layer of 75% Tm and 25% Po", "family": "dipole layers between amorphous silica and largely crystalline hafnia", "design": {"dopant": "Po", "codopant": "Tm", "share": 75}, "added_cations_1e14_per_cm2": {"Po": 1.81, "Tm": 5.44}, "method": "Learned potentials made this structure. NEP89 quenched the two films, and PET-MAD relaxed them, and then, with every mass set to 25 u, melted the middle of the stack at 5000 K, held it at 3200 K for 4.5 ps, cooled it to 1400 K in 9 ps and then to 100 K, and relaxed it. r²SCAN in our DFT code at 500 eV (PAW, Γ point, dipole correction) then relaxed it for up to 12 steps, towards 0.12 eV/Å. Atoms tagged 0 stayed where the potentials put them, and those tagged 2 moved as one body. The undoped stacks' and crystalline oxides' values were calculated beforehand in our DFT code, with the same PAW files. A threshold shift is the vacuum step of a blank, which is the same stack with a layer of HfO₂, less this stack's. The learned potential is poor for open 4f shells, so it melted Lu in place of Tm, and only the DFT relaxation tells the two apart. There Tm is trivalent, with its 4f electrons held in the core, so their levels are left out of the gap.", "check_against_measurements": "This method missed its check: for six elements, differences between mean shifts were 0.32 V off, where 0.25 was allowed and predicting no change gives 0.44. That supports a large change's direction, and not its size. The other quantities are unchecked. No measured shift was compared for Po. No measured shift was compared for Tm.", "limits": "There is no silicon channel, gate metal or fixed charge, and the layer was put at the interface by hand. The potentials have no explicit long-range electrostatics. PET-MAD's energies favour large dipoles more than r²SCAN's do, so it probably exaggerates differences between layers. The slab's free faces can set its gap. The melt's height is fixed by an assumed volume for each oxide, which the added thickness mostly repeats.", "note": "This is one small glass. Its step scatters from glass to glass by 0.6 to 1.2 V, depending on the layer, so only the mean of many is a prediction. A state's shares are as our DFT code divides it among the atoms, and another division would give other shares.", "caution": "Some of these results are doubtful; see the notes after them.", "zero_of_the_shifts": "The blank only adds HfO₂ to HfO₂, which should shift nothing, yet its vacuum step lies 0.26 ± 0.05 V from that of the stack with no layer, for an unknown cause. So the zero of these shifts is unsure by about that much, and those from the blank were mostly more negative than the measured ones.", "threshold_shift_of_all_cells_V": {"mean": -0.529, "standard_error": 0.073, "cells": 125, "mean_from_the_stack_with_no_layer": -0.262}, "r2SCAN": {"vacuum_step_hafnia_less_silica_eV": -0.807, "slab_gap_eV": 2.552, "highest_filled_state_shares": {"O": 0.94, "Si": 0.0, "Hf": 0.06, "Tm": 0.0, "Po": 0.0}, "lowest_empty_state_shares": {"O": 0.48, "Si": 0.03, "Hf": 0.03, "Tm": 0.0, "Po": 0.46}, "threshold_shift_V": -0.459, "largest_force_left_eV_per_angstrom": 0.063, "dopants": {"Po": {"effective_coordination_number": 4.03, "oxygen_bond_angstrom": 2.111, "share_of_its_oxygens_on_Si": 0.56, "share_of_its_oxygens_on_Hf": 0.44}, "Tm": {"effective_coordination_number": 5.93, "oxygen_bond_angstrom": 2.22, "share_of_its_oxygens_on_Si": 0.48, "share_of_its_oxygens_on_Hf": 0.66}}, "Si_O_Si_bridges": 40, "oxygens_on_one_Si": 17, "O_O_bonds": 0}, "structure_from_the_learned_potentials": {"cell_angstrom": [10.5, 10.5, 29.0], "elements": "O O Si O O O O O O Si Si O Si Si Si O O O Si O O O Si O O O Si Si O O Si O O O Si O Si O O Si O O O O O Si O Si O Si Si O O Si Si Si O O O O O Si O O O O Si Si O O O O Hf O O Hf Hf O O Hf O O O Hf O O O O O O O O O Hf O O O Hf Hf O O Hf O Hf O O Hf O Hf O Hf O O O Hf O Hf Hf O O O O O Hf Hf O Hf Hf Hf Hf O O O O O O Hf O O O O Hf O O O Tm Tm O O O O Po O Tm Tm O O O Tm O O Po O O Tm", "tags": "011110111000001011111011111000010110111000100010011000110110111011010101211221211111222112112222112221111222212121111222221121121111112211222222111111111111111111111", "positions_angstrom": [[4.499, 5.243, 7.93], [2.193, 2.603, 9.303], [5.929, 3.589, 15.025], [2.257, 3.095, 11.79], [3.638, 7.772, 11.823], [5.368, 9.921, 7.76], [5.012, 9.802, 11.577], [9.864, 9.265, 11.866], [10.451, 4.522, 11.538], [0.792, 3.009, 8.581], [7.914, 2.068, 6.306], [8.447, 5.785, 8.44], [2.76, 0.124, 5.566], [0.438, 2.083, 5.796], [7.672, 5.747, 9.911], [2.792, 8.955, 5.152], [4.412, 3.799, 10.18], [8.276, 7.02, 10.726], [9.336, 3.432, 10.991], [8.276, 9.488, 14.043], [1.152, 7.423, 11.345], [0.823, 3.657, 5.411], [2.561, 6.624, 11.453], [6.43, 1.239, 12.416], [1.252, 8.725, 13.726], [6.197, 0.968, 9.771], [3.54, 9.258, 11.134], [3.788, 9.513, 7.954], [1.086, 4.467, 7.862], [6.609, 2.054, 5.301], [2.963, 7.455, 5.983], [3.206, 6.005, 10.097], [4.731, 3.863, 5.676], [6.956, 2.357, 15.19], [4.559, 5.27, 9.528], [4.02, 1.155, 5.147], [1.204, 4.127, 12.43], [5.452, 7.764, 16.15], [2.238, 5.454, 12.581], [8.201, 5.135, 6.983], [9.337, 1.757, 5.553], [6.716, 5.608, 6.414], [10.274, 8.624, 15.761], [8.079, 3.522, 7.01], [2.84, 0.066, 7.185], [6.01, 0.874, 8.176], [4.001, 1.476, 11.03], [5.057, 2.26, 5.834], [9.622, 5.495, 6.212], [8.659, 8.543, 15.359], [5.47, 0.838, 11.229], [3.342, 8.028, 7.46], [1.396, 0.926, 5.106], [5.08, 5.308, 6.401], [1.135, 9.424, 15.2], [3.206, 2.771, 10.53], [7.493, 1.018, 7.497], [2.089, 9.86, 11.605], [9.286, 7.78, 20.258], [1.676, 6.366, 6.0], [6.034, 5.887, 9.876], [7.32, 1.367, 16.699], [10.036, 2.904, 9.591], [4.261, 6.503, 5.603], [3.496, 9.417, 9.533], [8.03, 4.32, 10.592], [0.707, 5.04, 6.35], [0.905, 8.849, 12.139], [0.707, 1.94, 7.378], [0.935, 3.623, 13.924], [5.08, 1.998, 7.447], [4.429, 2.907, 14.827], [9.099, 4.825, 22.355], [3.974, 7.906, 18.447], [7.186, 2.61, 17.818], [3.847, 2.238, 23.461], [7.347, 2.239, 23.463], [2.213, 3.11, 16.328], [5.596, 6.187, 23.836], [2.127, 9.034, 18.584], [1.254, 7.329, 17.876], [9.584, 4.324, 16.225], [7.325, 5.104, 18.4], [8.854, 9.026, 18.605], [0.343, 8.961, 22.079], [9.1, 3.382, 23.885], [3.847, 8.96, 22.076], [7.888, 8.973, 16.684], [5.587, 2.611, 19.901], [3.851, 6.239, 21.877], [4.094, 2.502, 17.913], [9.253, 6.942, 18.064], [7.341, 8.959, 22.078], [9.092, 10.073, 22.362], [7.345, 6.24, 21.877], [9.093, 0.939, 23.835], [2.028, 7.703, 20.184], [0.33, 6.519, 19.689], [5.595, 10.077, 22.365], [7.352, 3.71, 22.069], [2.096, 3.38, 23.879], [0.266, 1.127, 19.695], [5.573, 10.486, 20.164], [10.292, 6.185, 16.452], [9.219, 5.127, 20.229], [0.348, 6.241, 21.876], [5.6, 4.827, 22.354], [5.596, 0.942, 23.842], [0.344, 7.484, 23.465], [4.21, 6.077, 14.692], [3.846, 7.485, 23.465], [0.34, 2.356, 17.995], [9.091, 8.628, 23.89], [5.513, 5.473, 20.096], [5.612, 4.103, 18.383], [2.158, 10.374, 20.211], [7.64, 6.476, 19.807], [0.346, 2.237, 23.459], [2.095, 6.185, 23.832], [3.85, 3.709, 22.067], [2.095, 0.938, 23.832], [0.343, 0.99, 21.876], [6.675, 7.393, 13.124], [7.288, 1.363, 19.825], [7.342, 7.484, 23.466], [6.97, 8.196, 19.093], [6.197, 6.428, 14.789], [2.095, 10.072, 22.36], [3.94, 1.208, 19.772], [3.624, 6.408, 19.801], [1.627, 5.933, 15.664], [7.545, 0.275, 18.132], [2.098, 5.07, 20.176], [3.701, 5.138, 18.121], [3.853, 0.99, 21.878], [2.095, 8.628, 23.888], [2.046, 3.717, 18.371], [9.06, 2.347, 19.889], [7.343, 0.99, 21.879], [0.348, 3.71, 22.065], [5.592, 8.631, 23.894], [2.099, 4.824, 22.354], [9.096, 6.187, 23.834], [5.598, 3.384, 23.88], [2.381, 9.008, 16.182], [0.143, 2.424, 15.762], [5.743, 9.178, 17.687], [8.985, 10.384, 20.232], [0.261, 9.985, 18.41], [8.785, 1.156, 15.947], [2.141, 2.342, 19.804], [3.706, 1.345, 16.242], [3.653, 0.001, 18.076], [9.089, 3.861, 18.352], [3.351, 7.067, 16.419], [5.789, 0.607, 16.461], [0.484, 4.989, 18.218], [1.057, 0.529, 15.188], [2.813, 4.511, 14.675], [9.087, 2.345, 12.14], [8.495, 6.917, 15.196], [7.806, 8.59, 11.984], [5.81, 4.541, 16.344], [6.403, 4.588, 13.884], [8.071, 1.28, 13.631]]}, "structure_after_r2SCAN": {"cell_angstrom": [10.5, 10.5, 29.0], "elements": "O O Si O O O O O O Si Si O Si Si Si O O O Si O O O Si O O O Si Si O O Si O O O Si O Si O O Si O O O O O Si O Si O Si Si O O Si Si Si O O O O O Si O O O O Si Si O O O O Hf O O Hf Hf O O Hf O O O Hf O O O O O O O O O Hf O O O Hf Hf O O Hf O Hf O O Hf O Hf O Hf O O O Hf O Hf Hf O O O O O Hf Hf O Hf Hf Hf Hf O O O O O O Hf O O O O Hf O O O Tm Tm O O O O Po O Tm Tm O O O Tm O O Po O O Tm", "tags": "011110111000001011111011111000010110111000100010011000110110111011010101211221211111222112112222112221111222212121111222221121121111112211222222111111111111111111111", "positions_angstrom": [[4.499, 5.243, 7.93], [2.176, 2.635, 9.351], [6.159, 4.302, 14.904], [2.289, 3.161, 11.858], [3.808, 7.964, 11.829], [5.368, 9.921, 7.76], [5.155, 10.005, 11.584], [10.037, 9.464, 11.767], [10.689, 4.762, 11.389], [0.792, 3.009, 8.581], [7.914, 2.068, 6.306], [8.447, 5.785, 8.44], [2.76, 0.124, 5.566], [0.438, 2.083, 5.796], [7.709, 5.948, 9.91], [2.792, 8.955, 5.152], [4.331, 3.995, 10.246], [8.224, 7.351, 10.568], [9.485, 3.71, 10.972], [8.484, 10.058, 13.935], [1.307, 7.65, 11.446], [0.823, 3.657, 5.411], [2.719, 6.864, 11.388], [6.539, 1.537, 12.362], [1.37, 9.199, 13.743], [6.259, 1.05, 9.749], [3.696, 9.44, 11.139], [3.788, 9.513, 7.954], [1.086, 4.467, 7.862], [6.609, 2.054, 5.301], [2.963, 7.455, 5.983], [3.295, 6.296, 9.991], [4.731, 3.863, 5.676], [7.175, 3.074, 15.104], [4.585, 5.41, 9.515], [4.02, 1.155, 5.147], [1.368, 4.362, 12.388], [5.673, 8.433, 16.091], [2.5, 5.62, 12.437], [8.201, 5.135, 6.983], [9.337, 1.757, 5.553], [6.716, 5.608, 6.414], [10.452, 9.32, 15.762], [8.079, 3.522, 7.01], [2.84, 0.066, 7.185], [6.01, 0.874, 8.176], [4.079, 1.623, 10.992], [5.057, 2.26, 5.834], [9.622, 5.495, 6.212], [8.849, 9.204, 15.293], [5.564, 1.05, 11.223], [3.342, 8.028, 7.46], [1.396, 0.926, 5.106], [5.08, 5.308, 6.401], [1.302, 10.086, 15.131], [3.199, 2.882, 10.559], [7.493, 1.018, 7.497], [2.264, 10.089, 11.578], [9.568, 8.642, 20.139], [1.676, 6.366, 6.0], [6.069, 5.98, 9.856], [7.539, 2.126, 16.635], [10.017, 3.025, 9.569], [4.261, 6.503, 5.603], [3.58, 9.461, 9.538], [8.167, 4.618, 10.715], [0.707, 5.04, 6.35], [1.07, 9.123, 12.152], [0.707, 1.94, 7.378], [1.071, 4.142, 13.93], [5.08, 1.998, 7.447], [4.651, 3.639, 14.768], [9.363, 5.731, 22.261], [4.233, 8.74, 18.354], [7.434, 3.393, 17.729], [4.112, 3.144, 23.366], [7.612, 3.145, 23.368], [2.426, 3.776, 16.274], [5.861, 7.093, 23.741], [2.385, 9.868, 18.519], [1.568, 8.106, 17.82], [9.815, 5.041, 16.16], [7.567, 5.929, 18.297], [9.13, 9.843, 18.49], [0.608, 9.867, 21.985], [9.364, 4.289, 23.79], [4.111, 9.866, 21.982], [8.068, 9.703, 16.59], [5.857, 3.477, 19.813], [4.116, 7.145, 21.782], [4.397, 3.311, 17.799], [9.517, 7.741, 17.981], [7.606, 9.865, 21.983], [9.356, 10.979, 22.268], [7.61, 7.147, 21.782], [9.357, 1.845, 23.74], [2.298, 8.574, 20.123], [0.599, 7.36, 19.599], [5.859, 10.983, 22.271], [7.616, 4.616, 21.974], [2.361, 4.286, 23.784], [0.509, 1.949, 19.62], [5.826, 11.352, 20.062], [10.501, 6.895, 16.372], [9.473, 5.987, 20.138], [0.612, 7.147, 21.781], [5.864, 5.733, 22.259], [5.86, 1.848, 23.747], [0.608, 8.39, 23.371], [4.383, 6.749, 14.637], [4.11, 8.391, 23.371], [0.558, 3.148, 17.941], [9.356, 9.535, 23.795], [5.761, 6.328, 19.992], [5.861, 4.931, 18.29], [2.41, 11.252, 20.118], [7.899, 7.316, 19.704], [0.61, 3.143, 23.365], [2.359, 7.091, 23.737], [4.114, 4.615, 21.972], [2.36, 1.844, 23.738], [0.608, 1.896, 21.781], [6.902, 7.959, 13.052], [7.543, 2.186, 19.73], [7.606, 8.39, 23.372], [7.243, 9.042, 19.028], [6.371, 7.07, 14.766], [2.359, 10.978, 22.266], [4.202, 2.071, 19.678], [3.874, 7.26, 19.708], [1.828, 6.632, 15.589], [7.805, 1.065, 18.042], [2.357, 5.936, 20.07], [3.947, 5.964, 17.99], [4.117, 1.896, 21.784], [2.359, 9.534, 23.794], [2.288, 4.547, 18.258], [9.3, 3.184, 19.848], [7.607, 1.896, 21.784], [0.612, 4.616, 21.97], [5.857, 9.538, 23.8], [2.363, 5.73, 22.259], [9.36, 7.093, 23.739], [5.862, 4.291, 23.786], [2.593, 9.77, 16.087], [0.329, 3.072, 15.731], [6.0, 9.932, 17.584], [9.252, 11.227, 20.122], [0.529, 10.803, 18.315], [8.976, 1.837, 15.859], [2.421, 3.217, 19.699], [3.961, 2.107, 16.183], [3.864, 0.842, 17.982], [9.324, 4.667, 18.311], [3.542, 7.804, 16.364], [6.018, 1.362, 16.377], [0.718, 5.787, 18.137], [1.168, 1.174, 15.004], [2.978, 5.176, 14.615], [9.3, 2.668, 12.167], [8.696, 7.581, 15.158], [7.984, 8.992, 11.793], [6.109, 5.296, 16.211], [6.593, 5.279, 13.738], [8.179, 1.738, 13.642]]}, "notes_on_the_results": {"known_limit": "Where our DFT code holds a lanthanide's 4f shell in the core, it uses pslibrary's PAW files with an added f projector. That projector was set by agreement with VASP, so a repeat in VASP isn't wholly independent. "}, "run_times": ["melt and quench of 2 cells with the learned potential PET-MAD, 64 runs (165 atoms): 2,279 to 7,648 s each on 4 vCPUs (AMD EPYC, Intel Xeon).", "r²SCAN relaxation in our DFT code, 127 runs (165 atoms): 363 to 1,879 s each on 16 vCPUs (AMD EPYC, Intel Xeon).", "HSE06 single point in our DFT code, 4 runs (165 atoms): 775 to 1,304 s each on 16 vCPUs (AMD EPYC, Intel Xeon)."]}